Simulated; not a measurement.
{"formula": "BaCdS2", "space_group": "Pnma", "property": "Seebeck coefficient against doping and temperature", "of": {"carriers": "holes"}, "method": {"name": "Boltzmann equation at a constant relaxation time, on HSE06's bands with spin–orbit coupling, as our own script fitted them to its levels and r²SCAN's", "program": "The DFT code and BoltzTraP2 26.3.1", "known_error": "In our only tests with gaps over 1 eV in r²SCAN, on three oxides and TiCoSb, whose gaps reach 2.2 eV, it fell short of all 14 measured coefficients, typically by a third. Our checks add no k-points between the lines that a note describes, so a value can occasionally be off by several times what they show, above all where many bands cross near an edge, as in a supercell."}, "notes": ["Each mass is that of one parabolic band with as many holes and the same conductivity or Seebeck coefficient.", "While one sign of carrier conducts, the coefficient depends on how the relaxation time changes with energy, and not on its length. The second set of values has scattering in proportion to the density of states, which in doped crystals missed measurements by more, nearly always falling short, and sometimes had the wrong sign.", "The highest power factor is sought among the dopings of 10¹⁷ to 10²¹ per cm³ that give the coefficient the carriers' own sign, and leave the Fermi level within 0.5 eV of the gap.", "Doping only moves the Fermi level in the static crystal's bands, which is crude at 10²¹ per cm³. Phonon drag and polarons are left out, and whether the crystal can be so doped or so heated isn't calculated.", "The remaining notes are on the crystal's structure and ground state.", "The gap in r²SCAN+rVV10 is typically 20 to 30% too narrow, by our tests."], "caution": "Some of these results are doubtful; see the notes after them.", "structure": {"cell": {"a": 7.244, "b": 4.19, "c": 13.868}, "sites": [["Ba", "4c", 0.1297, 0.25, 0.1419], ["Cd", "4c", 0.3864, 0.25, 0.8915], ["S", "4c", 0.1113, 0.25, 0.7453], ["S", "4c", 0.2327, 0.25, 0.4762]], "relaxed_in": "r²SCAN+rVV10", "starting_structure": "a measured one from the Crystallography Open Database"}, "values": {"net_doping_per_cm3": [1e+18, 1e+19, 1e+20, 1e+21], "seebeck_coefficient_microvolt_per_K": {"300 K": [605, 408, 222, 67], "600 K": [692, 493, 297, 108], "900 K": [727, 529, 330, 134]}, "seebeck_coefficient_with_scattering_by_density_of_states_microvolt_per_K": {"300 K": [529, 333, 157, 51], "600 K": [641, 444, 253, 94], "900 K": [693, 495, 300, 116]}, "seebeck_coefficient_by_axis_microvolt_per_K": {"a": {"300 K": [610, 413, 227, 71], "600 K": [696, 498, 301, 110], "900 K": [729, 530, 332, 133]}, "b": {"300 K": [577, 380, 197, 37], "600 K": [659, 461, 265, 80], "900 K": [715, 517, 320, 149]}, "c": {"300 K": [570, 373, 188, 27], "600 K": [648, 450, 254, 73], "900 K": [704, 506, 310, 142]}}, "conductivity_over_relaxation_time_1e18_per_ohm_m_s": {"300 K": [0.031, 0.31, 3.1, 30], "600 K": [0.03, 0.3, 3.0, 28], "900 K": [0.028, 0.28, 2.8, 25]}, "conductivity_over_relaxation_time_by_axis_1e18_per_ohm_m_s": {"a": {"300 K": [0.079, 0.79, 8.1, 84], "600 K": [0.081, 0.81, 8.1, 78], "900 K": [0.076, 0.75, 7.5, 70]}, "b": {"300 K": [0.0048, 0.048, 0.45, 3.2], "600 K": [0.0037, 0.037, 0.36, 2.6], "900 K": [0.003, 0.03, 0.3, 2.4]}, "c": {"300 K": [0.0083, 0.083, 0.77, 4.5], "600 K": [0.0059, 0.059, 0.56, 3.7], "900 K": [0.0046, 0.046, 0.44, 3.4]}}, "fermi_level_below_the_valence_band_top_eV": {"300 K": [-0.11, -0.05, 0.02, 0.15], "600 K": [-0.28, -0.16, -0.04, 0.14], "900 K": [-0.47, -0.29, -0.11, 0.11]}, "conductivity_mass_in_electron_masses": {"300 K": [0.92, 0.92, 0.91, 0.93], "600 K": [0.94, 0.94, 0.94, 1.0], "900 K": [1.0, 1.0, 1.0, 1.1]}, "seebeck_mass_in_electron_masses": {"300 K": [2.4, 2.4, 2.5, 2.3], "600 K": [2.3, 2.3, 2.3, 2.0], "900 K": [2.0, 2.0, 2.0, 1.7]}, "highest_power_factor_over_relaxation_time_1e10_W_per_m_K2_s": {"300 K": 20, "600 K": 39, "900 K": 50}, "doping_at_that_power_factor_per_cm3": {"300 K": 3e+20, "600 K": 5e+20, "900 K": 6e+20}, "seebeck_coefficient_at_that_power_factor_microvolt_per_K": {"300 K": 135, "600 K": 170, "900 K": 180}, "gap_of_these_bands_eV": 2.64}, "ground_state": {"method": "r²SCAN+rVV10", "program": "dft", "energy_above_hull_meV_per_atom": 12, "magnetic_order": "none"}, "notes_on_the_results": {"notes": ["The bands are r²SCAN's, corrected by a fit to HSE06's own levels at 35 k-points. Near the edges the fit misses a point that is left out of it by about 1 meV, on average.", "The bands have a gap of 2.64 eV, against a gap of 2.15 eV in r²SCAN with spin–orbit coupling.", "The sums count the calculated bands' states within 1.2 eV of the band edges, with BoltzTraP2's limit on the Fermi function's argument (fd._FD_XMAX) set to 60. For the second set, our script finds the mean squared velocity at each energy in bins of 0.005 meV, on up to eight randomly shifted k-meshes.", "BoltzTraP2 interpolated the bands from 420 k-points that symmetry leaves distinct, and misses further points near the edges by about 1 meV. The crystal's lattice planes lie up to 13.9 Å apart, so each k-point near a band edge was put on a line of 12 across the zone, at right angles to those planes. As a check, the sums were repeated with lines of half as many, and with a Fourier series that is smoother from one line to the next, each time with other random shifts. That changes the given tables of Seebeck coefficients and conductivities by 3% or less, with a coefficient's size taken as at least 86 μV/K and at most 500.", "The values without an axis are for grains of all orientations side by side. It can conduct under 5% as well along b and along c as it does at best, so the coefficient there is of little use.", "The remaining notes are on the crystal's structure and ground state.", "Learned potentials relaxed some other structures of this formula and put them higher, and DFT didn't calculate them, so one may still be lower."]}, "run_times": {"this_property": ["r²SCAN single point, 2 runs (16 atoms): 11 s (24 k-points) and 29 s (135 k-points) on 4 vCPUs (AMD EPYC).", "r²SCAN single point with band energies (16 atoms, 24 k-points, bands at 44 k-points): 11 s on 16 vCPUs (AMD EPYC).", "r²SCAN single point with band energies (16 atoms, 24 k-points, bands at 4 k-points): 13 s on 4 vCPUs (AMD EPYC).", "r²SCAN+SOC single point with band energies, 7 runs (16 atoms, 24 k-points): from 14 s (bands at 5 k-points) to 45 s (bands at 59 k-points) on 16 vCPUs (AMD EPYC), summing to 4.3 min.", "Gaussian-process model of a hybrid's correction to the bands, 3 runs: 2 to 3 s each on 4 vCPUs (Intel Xeon), summing to 7 s.", "HSE06+SOC single point with band energies, 2 runs (16 atoms, 8 k-points, light settings): 90 s (bands at 12 k-points) and 2.0 min (bands at 18 k-points) on 32 vCPUs (AMD EPYC).", "r²SCAN+SOC single point with band energies, 2 runs (16 atoms, 24 k-points, bands at 76 k-points): 82 s to 2.3 min each on 16 vCPUs (Intel Xeon).", "BoltzTraP2, band interpolation and Boltzmann transport, 3 runs (16 atoms, 16 bands): from 25 s to 27 s (both of those: 420 irreducible k-points) on 4 vCPUs (AMD EPYC), summing to 77 s.", "Together these used 4.2 vCPU-hours."]}}